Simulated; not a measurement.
{"formula": "TlAg3S2", "space_group": "Pbcn", "property": "refractive index and optical absorption", "method": {"name": "r²SCAN by independent particles, moved to HSE06's gap, without excitons, local fields, phonons or spin–orbit coupling", "program": "dft", "known_error": "In our tests on 54 crystals with direct gaps over 1.2 eV, it missed the refractive index measured below the gap by 3% on average, while Abbe numbers were about a quarter too high, and absorption near the edge was often only half the measured."}, "notes": ["If p, d or f levels of Tl form a band edge, spin–orbit coupling mixes them, which can brighten a weak or forbidden transition, though not one that parity forbids, and can shrink the spread between polarisations.", "The onsets share the error of HSE06's gap. In our tests on 80 compounds of Cu or Ag, HSE06 missed the measured gap by 0.35 eV on average, and was usually too narrow.", "The remaining notes are on the crystal's structure and ground state.", "r²SCAN puts Cu's and Ag's filled d levels too high, so such a compound's gap is typically 0.6 to 1.1 eV too narrow, and can close."], "caution": "Some of these results are doubtful; see the notes after them.", "values": {"refractive_index_at_long_wavelengths": 3.04, "electronic_permittivity": 9.21, "refractive_index_at_589_nm": 3.71, "refractive_index_at_589_nm_by_polarisation": {"along a": 3.41, "along b": 3.76, "along c": 3.95}, "birefringence_at_long_wavelengths": 0.07, "birefringence_at_589_nm": 0.547, "abbe_number": null, "onset_of_direct_absorption_at_1_per_μm_eV": 1.54, "onset_above_band_gap_eV": 0.13, "onset_of_direct_absorption_at_10_per_μm_eV": 2.29, "direct_absorption_at_589_nm_per_μm": 5.0, "efficiency_of_an_ideal_solar_cell_0.5_μm_thick_by_direct_absorption_percent": 26.6}, "structure": {"cell": {"a": 8.414, "b": 8.865, "c": 6.978}, "sites": [["Tl", "4c", 0, 0.0834, 0.25], ["Ag", "4c", 0, 0.6704, 0.25], ["Ag", "8d", 0.1747, 0.4028, 0.1114], ["S", "8d", 0.1806, 0.3282, 0.4797]], "relaxed_in": "r²SCAN", "starting_structure": "a measured one from the Crystallography Open Database"}, "ground_state": {"method": "r²SCAN", "program": "dft", "energy_above_hull_meV_per_atom": 17, "magnetic_order": "none"}, "notes_on_the_results": {"notes": ["Every transition is moved up by 0.45 eV, which makes the least direct gap 1.47 eV, as in HSE06. The band gap in HSE06 is 1.41 eV, and without phonons nothing is absorbed between the two.", "The transition across r²SCAN's least direct gap, at Γ, is weak: its Kane energy 2|p|²/m is 0.31 eV, as a mean over polarisations (0.00 along a, 0.94 along b and 0.00 along c). The first transition at that point whose mean Kane energy is 1 eV or more lies 0.03 eV higher.", "Some polarisation reaches 1 per μm at 1.51 eV, and at 1.95 eV all of them do, a spread of 0.44 eV. By axis, it is first reached at 1.51 eV along a, 1.60 eV along b and 1.95 eV along c.", "Up to 8 eV, the mean ε₂, smoothed by 0.1 eV, has peaks of 12 at 3.5 eV and 9.4 at 5.3 eV.", "Light of 589 nm lies above the direct gap, so the index there is the real part of a complex one, which we haven't tested and which can change fast with the wavelength. The mean index rises by 0.3106 from 656 to 486 nm, for an Abbe number of 8.7, which doesn't count, since the crystal absorbs at or near those wavelengths.", "Sunlight (AM1.5G) offers 32.6 mA/cm² above the band gap of 1.41 eV, of which a film 500 nm thick on a mirror, with no reflection at its front, absorbs 26.2 by direct transitions. With only the radiative loss of a perfect absorber with that gap, a film's efficiency would be 26.6%.", "Spin–orbit coupling, which is left out, narrows the least direct gap by 0.10 eV, and may move the onsets by as much."]}, "run_times": {"this_property": ["HSE06 single point with band energies (24 atoms, 36 k-points, bands at 7 k-points): 44 s on 32 vCPUs (AMD EPYC).", "HSE06 single point (24 atoms, 36 k-points): 41 s on 32 vCPUs (AMD EPYC).", "r²SCAN single point with independent-particle optics (24 atoms, 72 k-points, 36-point k-mesh for the optics, 262 bands, k·p interpolation between the k-points): 44 s on 16 vCPUs (AMD EPYC).", "r²SCAN single point with independent-particle optics (24 atoms, 72 k-points, 1 k-point for the optics, 35 empty bands): 22 s on 16 vCPUs (AMD EPYC).", "Together these used 63 vCPU-minutes."]}}